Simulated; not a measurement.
{"formula": "YPt9Sn2", "space_group": "P4/mmm", "property": "plasma frequency and Fermi velocity", "method": {"name": "r²SCAN", "program": "The DFT code and BoltzTraP2 26.3.1", "known_error": "In our tests on 28 metals, its plasma frequencies missed the measured ones by 13% in the median and were mostly too high, most of all in the magnets Fe and FeSn, at 1.7 and 2.6 times the measured."}, "notes": ["BoltzTraP2 interpolated the bands from 676 irreducible k-points. The sums over the Fermi surface are at 300 K, without spin–orbit coupling. The plasma frequency is Drude's, unscreened. All electrons are taken to have one mean free path λ, which isn't calculated. Correlations that make electrons heavier are left out."], "structure": {"cell": {"a": 4.053, "c": 12.121}, "sites": [["Y", "1a", 0, 0, 0], ["Pt", "1c", 0.5, 0.5, 0], ["Pt", "2e", 0, 0.5, 0.5], ["Pt", "2h", 0.5, 0.5, 0.337], ["Pt", "4i", 0, 0.5, 0.1719], ["Sn", "2g", 0, 0, 0.3341]], "relaxed_in": "r²SCAN", "starting_structure": "a calculated one from the Alexandria database"}, "values": {"plasma_frequency_eV": 2.91, "rms_fermi_velocity_1e5_m_per_s": 3.4, "resistivity_times_mean_free_path_1e-16_ohm_m2": 21.5, "lowest_plasma_frequency_eV": 2.73, "highest_plasma_frequency_eV": 2.99, "resistivity_times_mean_free_path_along_best_axis_1e-16_ohm_m2": 20.3, "resistivity_times_mean_free_path_along_worst_axis_1e-16_ohm_m2": 24.3}, "ground_state": {"method": "r²SCAN", "program": "dft", "energy_above_hull_meV_per_atom": 2, "magnetic_order": "none"}, "notes_on_the_results": {"notes": ["The plasma frequency is 2.99 eV in the ab plane and 2.73 along c, with a root mean square of 2.91. On their own k-mesh, these sums have 0.47 states per eV and atom at the Fermi level.", "The resistivity times λ is 20.3 × 10⁻¹⁶ Ω m² in the ab plane and 24.3 along c, with a harmonic mean of 21.5."]}, "run_times": {"this_property": ["r²SCAN single point with band energies (12 atoms, 256 k-points, bands at 50 k-points): 24 s on 4 vCPUs (AMD EPYC).", "r²SCAN single point with band energies, 6 runs (12 atoms, 256 k-points): from 9 s (bands at 112 k-points) to 28 s (bands at 320 k-points) on 16 vCPUs (AMD EPYC), summing to 2.1 min.", "BoltzTraP2, band interpolation and Boltzmann transport, 4 runs (12 atoms, 9 bands): from 3 s (50 irreducible k-points) to 7 s (676 irreducible k-points) on 4 vCPUs (AMD EPYC), summing to 18 s.", "Together these used 37 vCPU-minutes."]}}